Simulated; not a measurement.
{"formula": "Sc6Co2Pd", "space_group": "Immm", "property": "relaxed structure and formation energy", "method": {"name": "r²SCAN", "program": "dft", "known_error": "On magnetic metals in our tests, it missed measured formation enthalpies by 0.08 eV per atom and volumes by 2% on average. Its competing phases and elements may have used any of our builds. Put on one zero, their energies agreed within 0.13 meV per atom in nine of ten, but about one magnetic run in fifty ended in another state."}, "notes": ["A learned potential took the relaxation's first steps, and DFT finished it. No distortion of lower symmetry was looked for, except any that an order of spins or orbitals brings, so the crystal may be unstable against one.", "The hull is built from a list of measured and predicted phases of these elements, in the same method. Most of those were relaxed by a learned potential and then loosely by DFT, which in a few left the potential's cell as it was.", "In our tests the cohesive energies of 22 transition metals missed by 0.4 eV per atom on average, and a compound carries its elements' errors in proportion.", "The states at the Fermi level are averaged over about 0.1 eV.", "A label such as Sc1 counts that element's sites, in the structure's order.", "The formation energy is relative to hcp Sc (ferromagnetic in r²SCAN, unlike the real metal; the moments lower that metal by about 40 meV per Sc atom), ferromagnetic fcc Co (lower in r²SCAN than its usual form) and fcc Pd (ferromagnetic in r²SCAN, unlike the real metal; the moments lower that metal by about 10 meV per Pd atom).", "Our list of phases has no other structure of this formula, so none was compared.", "r²SCAN puts the magnetic metals Cr, Fe and Co too low in energy beside many of their compounds, so one that has been made can seem unstable, most of all where that element is among its competing phases. In our tests, the formation energies of CoSb, Co₂P, Zr₂Co, HfCo₂, FeGe, FeSi and Cr₃Si lay about 0.1 to 0.2 eV per atom above measured ones, but those of Pt's alloys with Cr or Fe (CrPt₃, FePt, FePt₃ and Fe₃Pt) lay about as far below."], "caution": "Some of these results are doubtful; see the notes after them.", "values": {"formation_energy_eV_per_atom": -0.314, "energy_above_hull_meV_per_atom": 39, "cohesive_energy_eV_per_atom": 4.51, "band_gap_eV": 0.0, "states_at_fermi_level_per_eV_per_atom": 0.9, "unenhanced_sommerfeld_coefficient_mJ_per_K2_per_mol_of_atoms": 2.13, "density_g_per_cm3": 4.78, "volume_Å3_per_atom": 19.09, "magnetic_order": "antiferromagnetic", "kind_of_order_is_decided_in_this_method": true, "net_moment_μB_per_formula_unit": 0.0, "dimensions_of_bonding": 3, "is_polar": false, "nearest_neighbours_Å": {"Co–Co": 2.13, "Sc–Co": 2.51, "Sc–Pd": 2.8}, "neighbours": {"Sc1": "3 Co (1 at 2.51 and 2 at 2.67 Å), 10 Sc at 3.12 to 3.39 Å and 1 Pd at 3.15 Å", "Sc2": "2 Co at 2.57 and 2.89 Å, 2 Pd at 2.80 and 2.82 Å and 9 Sc at 3.20 to 3.38 Å", "Sc3": "3 Co at 2.78 Å, 2 Pd at 2.88 and 3.42 Å and 9 Sc at 3.15 to 3.33 Å", "Co1": "8 Sc (2 at 2.57, 4 at 2.67 and 2 at 2.78 Å), 1 Co at 2.71 Å and 1 Pd at 2.97 Å", "Co2": "1 Co at 2.13 Å and 8 Sc (2 at 2.51, 4 at 2.78 and 2 at 2.89 Å)", "Pd1": "8 Sc (4 at 2.80 and 4 at 2.88 Å) and 2 Co at 2.97 Å", "Pd2": "12 Sc (4 at 2.82, 4 at 3.15 and 4 at 3.42 Å) [distorted icosahedron]"}, "lowest_mixture_of_other_formulas": [{"formula": "Sc3Co2Pd", "space_group": "P4/mmm", "share_of_atoms": 0.667, "formation_energy_eV_per_atom": -0.53, "structure_is_from": "Alexandria"}, {"formula": "Sc", "share_of_atoms": 0.333}], "energy_above_that_mixture_meV_per_atom": 39}, "structure": {"cell": {"a": 8.649, "b": 8.873, "c": 8.953}, "sites": [["Sc", "8l", 0, 0.1911, 0.1743], ["Sc", "8m", 0.3044, 0, 0.2487], ["Sc", "8n", 0.3178, 0.2713, 0], ["Co", "4e", 0.1567, 0, 0], ["Co", "4i", 0, 0, 0.3813], ["Pd", "2b", 0, 0.5, 0.5], ["Pd", "2d", 0.5, 0, 0.5]], "relaxed_in": "r²SCAN", "before_relaxation": {"source": "a calculated one from the Alexandria database", "space_group": "Immm", "cell": {"a": 8.62, "b": 8.822, "c": 9.071}, "sites": [["Sc", "8l", 0, 0.1926, 0.1746], ["Sc", "8m", 0.3032, 0, 0.2456], ["Sc", "8n", 0.3178, 0.2738, 0], ["Co", "4e", 0.159, 0, 0], ["Co", "4i", 0, 0, 0.3782], ["Pd", "2b", 0, 0.5, 0.5], ["Pd", "2d", 0.5, 0, 0.5]]}}, "notes_on_the_results": {"notes": ["The relaxed crystal is itself among the listed phases, one from Alexandria.", "DFT often gives a metal weak moments that the real one lacks, so this one's may not be real."]}, "run_times": {"relaxation_and_ground_state": ["The learned potential PET-OMat, first guess at the structure, which DFT may not use (18 atoms): 9 s on 4 vCPUs (AMD EPYC).", "r²SCAN single point, 2 runs (18 atoms): 24 s (5×5×5 k-mesh, light settings) and 42 s (3×3×3 k-mesh, spin-polarised) on 4 vCPUs (AMD EPYC).", "r²SCAN single point, 25 runs (spin-polarised): from 24 s (18 atoms, 5×5×5 k-mesh, light settings) to 2.7 min (36 atoms, 96 k-points, light settings) on 16 vCPUs (AMD EPYC), summing to 34 min.", "r²SCAN relaxation, 3 runs (spin-polarised): from 65 s (18 atoms, 108 k-points, 4 steps) to 5.0 min (36 atoms, 128 k-points, 6 steps) on 16 vCPUs (AMD EPYC), summing to 8.6 min.", "r²SCAN single point with band energies (36 atoms, 128 k-points, bands at 92 k-points, spin-polarised): 3.4 min on 16 vCPUs (AMD EPYC).", "Together these used 12 vCPU-hours."]}}